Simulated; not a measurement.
{"property": "hyperfine couplings of a paramagnetic defect, as ESR and ENDOR would see them", "host": "diamond", "formula": "C", "defect": "Be on a site of C next to Be on a site of C", "symbol": "Be_C–Be_C", "charge": 0, "spin_S": "1", "method": "Every coupling is calculated by DFT, and not measured, in the plane-wave PAW program VASP 6.6.1 (a patched build), with the tensors as in Szász, Hornos, Marsman and Gali (Phys. Rev. B 88, 075202). Each is under its method's name: the screened hybrid HSE06; DD-PBE0, an unscreened hybrid with a share of 1/ε∞ = 0.173 of exact exchange (with ε∞ from r²SCAN in our DFT code); the meta-GGA r²SCAN; or the GGA PBEsol. With less exact exchange a trapped carrier tends to spread further. The cell has 216 sites, on r²SCAN's lattice from our DFT code, with the Γ point alone, a cutoff of 400 eV and the PAW files Be_sv and C. The starting structure and the spin came from an earlier search over sites, shapes and spins, in r²SCAN and HSE06 in our DFT code. HSE06 relaxed it at that spin, aiming at forces under 0.05 eV/Å. Each method was then made self-consistent at that one structure and spin, from HSE06's orbitals. The contact term includes VASP's perturbative term for the core's polarisation at C, which VASP finds with a GGA's potential in every method. The calculation is scalar-relativistic, with no spin–orbit coupling, and so has no g shift and no orbital term. It has no vibrations either. Nuclear spins, moments and abundances are from EasySpin's table, after Stone (IAEA INDC(NDS)-0658 and 0650).", "lab_check": "For nuclei other than transition-metal guests' own, the method passed its check against 73 measured couplings of 45 centres: HSE06's median error in a coupling's size was 7%, with 65 within 30%. DD-PBE0's was 7%, r²SCAN's 10% and PBEsol's 19%. HSE06's median error in 16 measured quadrupole couplings' sizes was 8%, and 58 of 71 centres had the point group of their source's model. Signs weren't checked, and many of the measured values were read from abstracts or from others' tables. Another 8 measured centres have no finished calculation.", "known_error": "In tests in HSE06 on a few centres, the largest coupling of the atom with the most spin changed by up to 7% in a cell twice as large (5 centres, in SiC, AlN, Si₃N₄ and HfO₂), by up to 3% with a higher cutoff and finer grids (9 centres), and by under 1% when relaxed further (10). In the first two of those tests, weaker couplings changed by up to 11% and 6%. All of those were at the Γ point. For five more centres in smaller cells of InGaZnO₄, In₂O₃ and ZnO, three of them at a mean-value point, the higher cutoff and finer grids changed none by over 4%. In narrower gaps the spin reaches further, and the errors are larger: for Se⁺ in Si, in PBEsol, 512 sites on a mesh changed the nearest Si's coupling by about 20%, and a weaker one by over a factor of two. Each PAW file was tested on a few small radicals or free ions, against all-electron X2C in PySCF in the same functional, with the coupling's operator by our own code. Each isotope below has VASP's error in a for the worst test with s-like spin, and for the worst with pure p or d spin, whose a comes from polarisation alone, where there was such a test. Those errors are percentages of the all-electron HSE06 value, and a positive one lies on the side away from zero. With p or d spin, much of r²SCAN's and PBEsol's difference from HSE06 in a is this error in the core's treatment, so b and the atoms' spins compare the functionals more fairly. The field gradients weren't tested in that way. Quadrupole couplings of B, Zn, Ga, Ge and In may be somewhat off. Searching 61 defects again, with three times the random moves, found a lower state at 7 of their 183 stable charges (4%).", "definitions": "Couplings are for H = S·A·I, with the state's whole spin S, and include the sign of the isotope's magnetic moment. The isotropic part a is the contact term. The axial part b is half of the dipolar principal value of largest size, so an axial tensor has a + 2b along its axis and a − b across it. At g = 2, 28.0 MHz splits a line by 1 mT. Vzz is the electric field gradient's principal value of largest size, and η is |Vxx − Vyy|/|Vzz|. In the methods other than HSE06, b and Vzz are from the principal values whose axes lie nearest to HSE06's. An atom's spin is the net spin, in electrons, of all the space that is nearer to it than to any other atom, so a vacancy's is shared among its neighbours. The parts by angular momentum are those within its PAW sphere, which misses much of a diffuse orbital and can take in some of a neighbour's. Places are in Å from the defect's middle. They and the axes are in the Cartesian frame of the primitive cell below. A small v is a vacancy.", "notes": ["Another state, with S = 0, was relaxed too, and in HSE06 lies 0.20 eV above this one.", "The quadrupole coupling of Be may be somewhat too large, through its PAW file.", "In r²SCAN the a of Be is a little rough. "], "structure_in_HSE06": {"in_words": "One Be lies 0.64 Å from a 4-fold site of C, with 6 C at 1.60 to 2.04 Å and 1 Be at 1.86 Å. One Be lies 0.32 Å from a 4-fold site of C, with 3 C at 1.77 Å and 1 Be at 1.86 Å. Those two atoms are 1.86 Å apart.", "atoms_as_element_x_y_z_spin": ["Be -0.54 0.54 -0.54 0.04", "Be 0.54 -0.54 0.54 0.14", "C -1.10 -0.85 -1.10 0.07", "C -1.10 1.10 0.85 0.07", "C 0.85 1.10 -1.10 0.07", "C 1.66 -1.66 -0.25 0.29", "C 1.66 0.25 1.66 0.29", "C -0.25 -1.66 1.66 0.29", "C -1.96 0.14 -1.96 0.01", "C -0.14 1.96 -1.96 0.01", "C -1.96 1.96 -0.14 0.01"]}, "spin_on_all_atoms_by_element": {"HSE06": {"Be": 0.19, "C": 1.81}, "DD-PBE0": {"Be": 0.18, "C": 1.81}, "r²SCAN": {"Be": 0.16, "C": 1.84}, "PBEsol": {"Be": 0.19, "C": 1.81}}, "isotopes": {"⁹Be": {"I": "3/2", "γ/2π_MHz/T": -5.983, "Q_barn": 0.0529, "natural_abundance_percent": 100.0, "tests_on_radicals": {"with s-like spin": {"all_electron_a_in_HSE06_MHz": -180, "VASP's_error_percent": {"HSE06": 0, "r²SCAN": -8, "PBEsol": 1}}, "VASP's_error_in_b_in_HSE06_percent": -4}}, "¹³C": {"I": "1/2", "γ/2π_MHz/T": 10.708, "natural_abundance_percent": 1.07, "tests_on_radicals": {"with s-like spin": {"all_electron_a_in_HSE06_MHz": 288, "VASP's_error_percent": {"HSE06": 1, "r²SCAN": 9, "PBEsol": 5}}, "with pure p spin": {"all_electron_a_in_HSE06_MHz": 83.2, "VASP's_error_percent": {"HSE06": 5, "r²SCAN": 40, "PBEsol": 19}}, "VASP's_error_in_b_in_HSE06_percent": 3}}}, "about_the_shells": "No symmetry was imposed on the runs. The approximate point group has those of the crystal's operations that keep the nearby atoms within 0.07 Å (0.2 Å in a flexible network, if its bonds match), and the main spins and their couplings within 15%, in HSE06 or on a mesh if one was run. Spins and tensors are averaged over it, since the supercell and its k-point often have less symmetry than the defect. Where they split like nuclei by more than that, the group found is too low. A shell is the nuclei of one element that lie about as far from the defect's middle and whose principal values match within about 5% of the largest, by symmetry or by chance. Its values are their mean, and its place, neighbours and axis are those of one of them. Only the defect's own atoms, those with the most spin and the most strongly coupled are given, and none that lies nearly as close to the defect's image in the next cell. The values are for one frozen structure, whose spin can be gathered on fewer atoms than ESR finds. A real centre that hops or tunnels between like distortions shows their average, and one on another of the host's sites may differ.", "approximate_point_group": "C3v", "shells": [{"nucleus": "⁹Be", "count": 1, "role": "the defect's own", "place_Å": "0.54 -0.54 0.54", "from_the_nearest_atom_with_the_most_spin_Å": 1.77, "neighbours": "3 C at 1.77 Å and 1 Be at 1.86 Å", "spin_on_each_atom": {"HSE06": 0.143, "DD-PBE0": 0.139, "r²SCAN": 0.116, "PBEsol": 0.134}, "spin_in_its_sphere_in_HSE06": {"s": -0.009, "p": 0.113}, "isotropic_a_MHz": {"HSE06": 7.96, "DD-PBE0": 6.7, "r²SCAN": 8.85, "PBEsol": 3.69}, "axial_b_MHz": {"HSE06": 1.14, "DD-PBE0": 1.07, "r²SCAN": 0.97, "PBEsol": 0.86}, "principal_values_in_HSE06_MHz": [10.2, 6.82, 6.82], "axis_of_b_in_HSE06": "0.58 -0.58 0.58", "quadrupole_coupling_eQVzz/h_MHz": {"HSE06": 0.41, "DD-PBE0": 0.45, "r²SCAN": 0.48, "PBEsol": 0.55}, "η_in_HSE06": 0.0}, {"nucleus": "⁹Be", "count": 1, "role": "the defect's own", "place_Å": "-0.54 0.54 -0.54", "from_the_nearest_atom_with_the_most_spin_Å": 3.12, "neighbours": "6 C at 1.60 to 2.04 Å and 1 Be at 1.86 Å", "spin_on_each_atom": {"HSE06": 0.043, "DD-PBE0": 0.046, "r²SCAN": 0.044, "PBEsol": 0.054}, "spin_in_its_sphere_in_HSE06": {"s": 0.001, "p": 0.049}, "isotropic_a_MHz": {"HSE06": 0.35, "DD-PBE0": 0.36, "r²SCAN": 0.89, "PBEsol": 0.66}, "axial_b_MHz": {"HSE06": 0.5, "DD-PBE0": 0.53, "r²SCAN": 0.55, "PBEsol": 0.54}, "principal_values_in_HSE06_MHz": [1.35, -0.15, -0.15], "axis_of_b_in_HSE06": "0.58 -0.58 0.58", "quadrupole_coupling_eQVzz/h_MHz": {"HSE06": 2.36, "DD-PBE0": 2.33, "r²SCAN": 2.27, "PBEsol": 2.26}, "η_in_HSE06": 0.0}, {"nucleus": "¹³C", "count": 3, "role": "the one with the most spin in HSE06", "place_Å": "1.66 -1.66 -0.25", "neighbours": "3 C at 1.51 to 1.52 Å and 1 Be at 1.77 Å", "spin_on_each_atom": {"HSE06": 0.293, "DD-PBE0": 0.277, "r²SCAN": 0.259, "PBEsol": 0.233}, "spin_in_its_sphere_in_HSE06": {"s": 0.018, "p": 0.193}, "isotropic_a_MHz": {"HSE06": 44.2, "DD-PBE0": 39.8, "r²SCAN": 43.3, "PBEsol": 29.5}, "core's_part_of_a_in_HSE06_MHz": -20.0, "axial_b_MHz": {"HSE06": 17.6, "DD-PBE0": 16.7, "r²SCAN": 15.8, "PBEsol": 13.7}, "principal_values_in_HSE06_MHz": [79.4, 26.9, 26.2], "axis_of_b_in_HSE06": "-0.56 0.56 0.62"}, {"nucleus": "¹³C", "count": 3, "place_Å": "-1.10 -0.85 -1.10", "from_the_nearest_atom_with_the_most_spin_Å": 2.99, "neighbours": "3 C at 1.50 to 1.57 Å and 1 Be at 1.60 Å", "spin_on_each_atom": {"HSE06": 0.07, "DD-PBE0": 0.072, "r²SCAN": 0.073, "PBEsol": 0.072}, "spin_in_its_sphere_in_HSE06": {"s": 0.005, "p": 0.051}, "isotropic_a_MHz": {"HSE06": 11.0, "DD-PBE0": 10.5, "r²SCAN": 11.9, "PBEsol": 8.83}, "core's_part_of_a_in_HSE06_MHz": -5.4, "axial_b_MHz": {"HSE06": 4.75, "DD-PBE0": 4.83, "r²SCAN": 4.98, "PBEsol": 4.68}, "principal_values_in_HSE06_MHz": [20.5, 6.27, 6.24], "axis_of_b_in_HSE06": "0.58 0.57 0.58"}, {"nucleus": "¹³C", "count": 6, "place_Å": "1.62 -3.41 -1.96", "from_the_nearest_atom_with_the_most_spin_Å": 2.45, "neighbours": "4 C at 1.54 Å", "spin_on_each_atom": {"HSE06": 0.028, "DD-PBE0": 0.028, "r²SCAN": 0.028, "PBEsol": 0.026}, "spin_in_its_sphere_in_HSE06": {"s": 0.003, "p": 0.02}, "isotropic_a_MHz": {"HSE06": 6.87, "DD-PBE0": 6.4, "r²SCAN": 7.34, "PBEsol": 5.26}, "core's_part_of_a_in_HSE06_MHz": -2.1, "axial_b_MHz": {"HSE06": 2.08, "DD-PBE0": 2.03, "r²SCAN": 2.07, "PBEsol": 1.83}, "principal_values_in_HSE06_MHz": [11.0, 4.86, 4.7], "axis_of_b_in_HSE06": "-0.47 0.61 0.64"}, {"nucleus": "¹³C", "count": 3, "place_Å": "3.40 -3.40 -0.17", "from_the_nearest_atom_with_the_most_spin_Å": 2.46, "neighbours": "4 C at 1.54 to 1.55 Å", "spin_on_each_atom": {"HSE06": 0.023, "DD-PBE0": 0.023, "r²SCAN": 0.024, "PBEsol": 0.021}, "spin_in_its_sphere_in_HSE06": {"s": 0.002, "p": 0.017}, "isotropic_a_MHz": {"HSE06": 5.81, "DD-PBE0": 5.42, "r²SCAN": 6.35, "PBEsol": 4.48}, "core's_part_of_a_in_HSE06_MHz": -1.78, "axial_b_MHz": {"HSE06": 1.74, "DD-PBE0": 1.7, "r²SCAN": 1.73, "PBEsol": 1.55}, "principal_values_in_HSE06_MHz": [9.29, 4.12, 4.01], "axis_of_b_in_HSE06": "0.60 -0.60 -0.52"}, {"nucleus": "¹³C", "count": 3, "place_Å": "2.49 -2.49 0.71", "from_the_nearest_atom_with_the_most_spin_Å": 1.51, "neighbours": "4 C at 1.51 to 1.55 Å", "spin_on_each_atom": {"HSE06": 0.0, "DD-PBE0": 0.001, "r²SCAN": 0.0, "PBEsol": 0.005}, "spin_in_its_sphere_in_HSE06": {"s": -0.002, "p": -0.003}, "isotropic_a_MHz": {"HSE06": -5.73, "DD-PBE0": -5.07, "r²SCAN": -5.28, "PBEsol": -3.64}, "core's_part_of_a_in_HSE06_MHz": 0.15, "axial_b_MHz": {"HSE06": 0.73, "DD-PBE0": 0.73, "r²SCAN": 0.71, "PBEsol": 0.7}, "principal_values_in_HSE06_MHz": [-6.57, -6.36, -4.26], "axis_of_b_in_HSE06": "-0.66 0.66 0.36"}, {"nucleus": "¹³C", "count": 6, "place_Å": "0.72 1.08 2.52", "from_the_nearest_atom_with_the_most_spin_Å": 1.52, "neighbours": "4 C at 1.52 to 1.55 Å", "spin_on_each_atom": {"HSE06": 0.018, "DD-PBE0": 0.018, "r²SCAN": 0.017, "PBEsol": 0.02}, "spin_in_its_sphere_in_HSE06": {"p": 0.01}, "isotropic_a_MHz": {"HSE06": -2.48, "DD-PBE0": -2.14, "r²SCAN": -1.8, "PBEsol": -1.35}, "core's_part_of_a_in_HSE06_MHz": -1.24, "axial_b_MHz": {"HSE06": 1.68, "DD-PBE0": 1.63, "r²SCAN": 1.61, "PBEsol": 1.45}, "principal_values_in_HSE06_MHz": [-4.62, -3.69, 0.88], "axis_of_b_in_HSE06": "-0.20 0.75 0.63"}], "zero_field_splitting": {"about": "It's for H = D(Sz² − S(S+1)/3) + E(Sx² − Sy²), and has only the electrons' magnetic dipole interaction, in one spin-polarised determinant. That leaves out spin–orbit coupling, which matters beside heavier atoms, or where two spins share one atom or a diatomic. It isn't corrected for spin contamination, which can change it by tens of per cent. A D or an E under about 150 MHz can be wholly the supercell's, and where E is near D/3, D's sign means little. Unless symmetry makes it zero, a small E beside a large D is rough, and is given only as a bound. It missed its check against 8 measured centres in diamond, SiC and h-BN: HSE06's median error in D's size was 42%, with 6 too large, and PBEsol's was 23%.", "D_MHz": {"HSE06": 1785, "DD-PBE0": 1639, "r²SCAN": 1423, "PBEsol": 1284}, "size_of_E_MHz": {"HSE06": 0, "DD-PBE0": 0, "r²SCAN": 0, "PBEsol": 0}, "axis_in_HSE06": "0.58 -0.58 0.58"}, "agreement_between_methods": {"about": "Each is against HSE06. The overlap is 1 − Σ|s − s′|/Σ(|s| + |s′|) over all atoms, and is 1 where their spins are the same. The counts and the mean are over the shells above that have a principal value of 5 MHz or more in HSE06, and the mean is of the changes' sizes, in the principal value whose axis lies nearest to that of HSE06's largest.", "DD-PBE0": {"overlap_of_the_atoms'_spins": 0.97, "shells_with_the_same_sign_of_a": "6 of 6", "same_strongest_shell": true, "mean_change_in_the_largest_principal_value_percent": 7}, "r²SCAN": {"overlap_of_the_atoms'_spins": 0.93, "shells_with_the_same_sign_of_a": "6 of 6", "same_strongest_shell": true, "mean_change_in_the_largest_principal_value_percent": 6}, "PBEsol": {"overlap_of_the_atoms'_spins": 0.89, "shells_with_the_same_sign_of_a": "6 of 6", "same_strongest_shell": true, "mean_change_in_the_largest_principal_value_percent": 26}}, "host_crystal": {"space_group": "Fd-3m", "primitive_cell_Å": ["0.0000 1.7799 -1.7799", "-1.7799 -1.7799 0.0000", "0.0000 1.7799 1.7799"], "supercell_matrix": [[-3, 0, 3], [-3, 0, -3], [-3, -6, -3]], "nearest_image_Å": 10.7}, "run_times": ["a rough start in PBEsol or PBEsol+U, an HSE06 relaxation, and the couplings in HSE06 and then in the three other methods, in VASP (216 atoms): 9,221 s on 16 vCPUs (Intel Xeon).", "a rough start in PBEsol or PBEsol+U and an HSE06 relaxation of the other state, in VASP (216 atoms): 6,479 s on 16 vCPUs (AMD EPYC)."]}